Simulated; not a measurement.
{"formula": "W2FeB2", "space_group": "Immm", "property": "magnetic ordering temperature, exchange couplings and magnons", "method": {"name": "r²SCAN linear response, with a classical Monte Carlo", "program": "The DFT code and UppASD 6.0.2"}, "notes": ["The spins are turned slightly, with all the electrons free to relax, and the energy is mapped on E = −Σ J e·e over pairs of unit vectors, so a positive J favours parallel spins.", "The model leaves out anisotropy, which can hold a collinear order against a small gain.", "The Curie–Weiss temperature is much rougher than an ordering temperature, and can have the wrong sign where couplings compete.", "A coupling's neighbours are the number of such pairs that an atom of its first site has, on average.", "The values leave out spin–orbit coupling.", "The remaining notes are on the crystal's structure and ground state.", "A real form can lie above another if it is made at high pressure or temperature. DFT can also misrank two forms, as r²SCAN puts rutile above anatase, and hcp Co above bcc.", "r²SCAN puts the magnetic metals Cr, Fe and Co too low in energy beside many of their compounds, so one that has been made can seem unstable, most of all where that element is among its competing phases.", "r²SCAN can give a metal moments that are too large, or that the real one lacks, and can choose the wrong order."], "caution": "Some of these results are doubtful; see the notes after them.", "structure": {"cell": {"a": 3.12, "b": 4.64, "c": 7.143}, "sites": [["W", "4i", 0, 0, 0.2967], ["Fe", "2b", 0, 0.5, 0.5], ["B", "4g", 0, 0.3027, 0]], "relaxed_in": "r²SCAN", "starting_structure": "a calculated one from the Materials Project"}, "values": {"neel_temperature_K": null, "mean_field_temperature_K": null, "curie_weiss_temperature_K": 183, "model_keeps_the_order": false, "magnon_bandwidth_meV": null, "mean_spins_with_what_they_induce_μB": {"Fe": 1.58}, "chief_couplings": [{"pair": "Fe–Fe", "distance_Å": 3.12, "neighbours": 2, "spins": "parallel", "J_meV": 15.9}, {"pair": "Fe–Fe", "distance_Å": 4.54, "neighbours": 8, "spins": "half opposed", "J_meV": 3.8}, {"pair": "Fe–Fe", "distance_Å": 4.64, "neighbours": 2, "spins": "opposed", "J_meV": -13.1}, {"pair": "Fe–Fe", "distance_Å": 6.24, "neighbours": 2, "spins": "parallel", "J_meV": -4.1}, {"pair": "Fe–Fe", "distance_Å": 6.33, "neighbours": 4, "spins": "parallel", "J_meV": 1.7}, {"pair": "Fe–Fe", "distance_Å": 6.33, "neighbours": 4, "spins": "opposed", "J_meV": -0.1}, {"pair": "Fe–Fe", "distance_Å": 7.14, "neighbours": 2, "spins": "opposed", "J_meV": -2.5}, {"pair": "Fe–Fe", "distance_Å": 8.89, "neighbours": 4, "spins": "parallel", "J_meV": -2.2}, {"pair": "Fe–Fe", "distance_Å": 8.89, "neighbours": 4, "spins": "opposed", "J_meV": -1.1}]}, "ground_state": {"method": "r²SCAN", "program": "dft", "energy_above_hull_meV_per_atom": 16, "magnetic_order": "antiferromagnetic", "kind_of_order_is_decided_in_this_method": false}, "notes_on_the_results": {"notes": ["In this calculation it is a metal.", "All of one atom's couplings add up to: Fe +65.0 meV. In such a sum each counts as positive where it favours this order. The model fades them out between 12 and 24 Å, and each sum is of the faded ones, though the chief couplings are given whole. Pairs that the crystal's symmetry relates have different couplings in this order, which no Heisenberg model on a rigid lattice would give. The couplings are therefore averaged, and then add up to: Fe +58.5 meV. In the model, parallel spins lie 5.6 meV per spin above this order, with the structure held.", "Cooled in UppASD, the model ends in a spiral or canted state, 3.3 meV per spin below this order. That gain is 10.0% of the cooled state's energy. In that state the Fe–Fe pairs at 3.12 Å that are parallel in this order have a mean cosine of +0.67, and the Fe–Fe pairs at 8.89 Å that are opposed in this order have a mean cosine of +0.50. That is for the averaged couplings. With those that were calculated, a small turn lowers this order's energy.", "In a classical Monte Carlo (UppASD) the cooled state orders at 156 K, against 248 K in mean field. Since that state isn't the collinear order that was calculated, neither of its temperatures is given as a value. Couplings from small turns may not hold so far from the calculated order, so they suggest only that turning some spins would lower it.", "The response is on a k-mesh of 1,080 points, with a smearing of 0.1 eV.", "A metal's distant couplings converge slowly. In our test on 142 metals of up to 16 atoms, by the force theorem, a k-mesh 1.5 times as fine, with the couplings faded out by 36 Å, changed the mean-field temperature by a median 1%. It changed those stiffnesses and magnon speeds that we would give as values by a median 3%, and one in ten by over 14%, and it reversed the order's stability against small turns in 9 of the metals.", "The remaining notes are on the crystal's structure and ground state.", "The crystal lies 16 meV per atom above another structure of this formula, one from the Materials Project in space group P4/mbm.", "The magnetic order is undecided, since the lowest states are too close to rank with confidence.", "In its magnetic order, a distortion strains the crystal by up to 0.3%, which is averaged out in the structure that is given."]}, "run_times": {"this_property": ["r²SCAN single point (10 atoms, 180 k-points, spin-polarised, light settings): 11 s on 4 vCPUs (AMD EPYC).", "r²SCAN single point with exchange couplings (10 atoms, 1,080 k-points, spin-polarised): 18 min on 8 vCPUs (Intel Xeon).", "UppASD, classical Heisenberg Monte Carlo temperature scan with the model's ground state (2 spins and 1,146 couplings per cell, supercells of some thousands of spins): 6.8 min on 4 vCPUs (AMD EPYC).", "Together these used 2.8 vCPU-hours."]}}